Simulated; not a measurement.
{"formula": "ErFe4Ge2", "space_group": "P4_2/mnm", "property": "electric field gradients and quadrupole couplings", "method": {"name": "r²SCAN", "program": "our DFT code", "known_error": "In our tests on 74 crystals, none a known magnet or with a U, 83 quadrupole couplings lay typically 10% from the measured ones, but small ones can be far off, and in four salts with nearly degenerate d orbitals Fe's Mössbauer splittings were mostly 1.6 to 3 times too large."}, "notes": ["The gradients are for atoms at rest. Vzz is the tensor's principal value of largest size. A coupling is the size of eQVzz/h, for the isotope's tabulated quadrupole moment Q (Stone, IAEA, INDC(NDS)-0833, 2021).", "The gradients are those of the magnetic state, whose order, uneven filling of the orbitals or slight distortion can give a site a gradient or an asymmetry that the structure's symmetry forbids. Where it makes a site's atoms differ, the largest is given. An NQR line leaves out the hyperfine field of that order, which would split it.", "In our tests on five metals of lanthanides with 4f in the core, each relaxed in both codes, our DFT code's and VASP's gradients at atoms other than the lanthanide and Pt differed by up to a quarter, and small ones and their asymmetries by more.", "Any hyperfine field from the 4f moments of Er is left out.", "The remaining notes are on the crystal's structure and ground state.", "Er is calculated as trivalent, with its 4f electrons held in the core, so their moment and levels are left out. Its PAW file is pslibrary's, regenerated with an added f projector that was set by agreement with VASP.", "r²SCAN puts the magnetic metals Cr, Fe and Co too low in energy beside many of their compounds, so one that has been made can seem unstable, most of all where that element is among its competing phases.", "r²SCAN can give a metal moments that are too large, or that the real one lacks, and can choose the wrong order."], "caution": "Some of these results are doubtful; see the notes after them.", "structure": {"cell": {"a": 7.687, "c": 3.549}, "sites": [["Er", "2a", 0, 0, 0], ["Fe", "8i", 0.1524, 0.578, 0], ["Ge", "4f", 0.2839, 0.2839, 0]], "relaxed_in": "r²SCAN", "starting_structure": "a calculated one from the Materials Project"}, "values": {"sites": {"Er": {"Vzz_1e21_V_per_m2": null}, "Fe": {"Vzz_1e21_V_per_m2": 0.7, "asymmetry": 0.87}, "Ge": {"Vzz_1e21_V_per_m2": -1.62, "asymmetry": 0.11, "Vzz_axis": "at right angles to c", "isotope": "73Ge", "quadrupole_coupling_size_MHz": 7.66, "highest_NQR_line_MHz": 1.28}}}, "ground_state": {"method": "r²SCAN", "program": "our DFT code", "energy_above_hull_meV_per_atom": 63, "magnetic_order_without_4f_moments": "ferromagnetic"}, "notes_on_the_results": {"notes": ["In 10²¹ V/m², Vzz comes out as +4.75 (asymmetry 0.52) at Er. That isn't given as a value, since the 4f electrons are frozen as a round shell, which leaves out their own gradient.", "Among the atoms of Ge, Vzz lies along 2 different directions.", "By Löwdin's projections, Ge's p orbital along the axis of Vzz holds 1.16 electrons, and the two across it 1.13 each on average. These counts move charge from anions to cations, so they compare only between sites with like neighbours, and to about 0.03 electron. In our tests an imbalance of under 0.2 electron followed the gradient poorly.", "At Fe, a coarser mesh of k-points may change the gradient by up to a quarter, or by 0.04 × 10²¹ V/m² where it is small.", "Where the asymmetry is near 1, Vzz's sign and axis say little.", "The remaining notes are on the crystal's structure and ground state.", "Another structure of this formula, one from the Materials Project in space group Pnnm, lies 29 meV per atom below the crystal."]}, "run_times": {"this_property": ["Our DFT code, r²SCAN single point with electric field gradients, 2 runs (14 atoms, spin-polarised): 24 s (448 k-points) and 60 s (882 k-points) on 16 vCPUs (AMD EPYC).", "Our DFT code, r²SCAN single point (14 atoms, 448 k-points, spin-polarised): 48 s on 16 vCPUs (AMD EPYC).", "Together these used 35 vCPU-minutes."]}}